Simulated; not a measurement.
{"formula": "ScVSn", "space_group": "P4/nmm", "property": "relaxed structure and formation energy", "method": {"name": "r²SCAN", "program": "dft", "known_error": "On magnetic metals in our tests, it missed measured formation enthalpies by 0.08 eV per atom and volumes by 2% on average. Its competing phases and elements may have used any of our builds. Put on one zero, their energies agreed within 0.13 meV per atom in nine of ten, but about one magnetic run in fifty ended in another state."}, "notes": ["A learned potential took the relaxation's first steps, and DFT finished it. No distortion of lower symmetry was looked for, except any that an order of spins or orbitals brings, so the crystal may be unstable against one.", "The values with spin–orbit coupling rest on a further run, with no atom moved and the spins started along c. All the others leave it out.", "The hull is built from a list of measured and predicted phases of these elements, in the same method. Most of those were relaxed by a learned potential and then loosely by DFT, which in a few left the potential's cell as it was.", "In our tests the cohesive energies of 22 transition metals missed by 0.4 eV per atom on average, and a compound carries its elements' errors in proportion.", "The states at the Fermi level are averaged over about 0.1 eV.", "Our list of phases has no other structure of this formula, so none was compared.", "r²SCAN puts grey tin, the reference for Sn, about 0.1 eV per atom too far below white tin, the metal (against the real difference in Mehl et al., arXiv:2010.07168). So a metal's formation energy can be about 0.1 eV too high for each Sn atom, as our fit to measured intermetallics also finds, with a wide scatter. That changes its energy above the hull only where elemental Sn is a competing phase.", "r²SCAN can give a metal moments that are too large, or that the real one lacks, and can choose the wrong order.", "r²SCAN's large moments on V made several metals' volumes over 5% too large in our tests."], "caution": "Some of these results are doubtful; see the notes after them.", "values": {"formation_energy_eV_per_atom": -0.421, "energy_above_hull_meV_per_atom": 58, "cohesive_energy_eV_per_atom": 4.41, "band_gap_eV": 0.0, "states_at_fermi_level_per_eV_per_atom": 0.84, "unenhanced_sommerfeld_coefficient_mJ_per_K2_per_mol_of_atoms": 1.98, "density_g_per_cm3": 5.77, "volume_Å3_per_atom": 20.57, "magnetic_order": "antiferromagnetic", "kind_of_order_is_decided_in_this_method": true, "net_moment_μB_per_formula_unit": 0.0, "formation_energy_with_spin_orbit_eV_per_atom": -0.423, "band_gap_with_spin_orbit_eV": 0.0, "states_at_fermi_level_with_spin_orbit_per_eV_per_atom": 0.84, "dimensions_of_bonding": 3, "is_polar": false, "nearest_neighbours_Å": {"V–Sn": 2.81, "Sc–Sn": 2.93}, "neighbours": {"Sc": "5 Sn (4 at 2.93 and 1 at 3.01 Å), 4 V at 3.26 Å and 4 Sc at 3.74 Å", "V": "4 Sn at 2.81 Å, 4 V at 2.87 Å and 4 Sc at 3.26 Å [cuboctahedron]", "Sn": "4 V at 2.81 Å and 5 Sc (4 at 2.93 and 1 at 3.01 Å)"}, "lowest_mixture_of_other_formulas": [{"formula": "V3Sn", "space_group": "Pm-3n", "share_of_atoms": 0.444, "formation_energy_eV_per_atom": -0.147, "structure_is_from": "the Materials Project"}, {"formula": "Sc5Sn3", "space_group": "P6_3/mcm", "share_of_atoms": 0.381, "formation_energy_eV_per_atom": -0.753, "structure_is_from": "the Materials Project"}, {"formula": "Sc6Sn5", "space_group": "Ibam", "share_of_atoms": 0.175, "formation_energy_eV_per_atom": -0.729, "structure_is_from": "the Materials Project"}], "energy_above_that_mixture_meV_per_atom": 58}, "structure": {"origin_choice": 2, "cell": {"a": 4.052, "c": 7.516}, "sites": [["Sc", "2c", 0.25, 0.25, 0.3403], ["V", "2a", 0.75, 0.25, 0], ["Sn", "2c", 0.25, 0.25, 0.7402]], "relaxed_in": "r²SCAN", "before_relaxation": {"source": "a guess, made by putting other elements into a known structure and scaling its cell", "space_group": "P4/nmm", "origin_choice": 2, "cell": {"a": 3.95, "c": 7.576}, "sites": [["Sc", "2c", 0.25, 0.25, 0.3508], ["V", "2a", 0.75, 0.25, 0], ["Sn", "2c", 0.25, 0.25, 0.7562]]}}, "notes_on_the_results": {"notes": ["In a separate calculation of its elastic constants at 0 K, a strain lowered the structure's energy, so it came out mechanically unstable. These values are for it undistorted.", "The formation energy is relative to hcp Sc (ferromagnetic in r²SCAN, unlike the real metal; the moments lower that metal by about 40 meV per Sc atom), bcc V and grey Sn."]}, "run_times": {"relaxation_and_ground_state": ["The learned potential PET-OMat, first guess at the structure, which DFT may not use (6 atoms): 8 s on 4 vCPUs (Intel Xeon).", "r²SCAN single point, 22 runs: from 6 s (6 atoms, 384 k-points, light settings) to 29 s (6 atoms, 720 k-points, spin-polarised) on 4 vCPUs (AMD EPYC), summing to 5.5 min.", "r²SCAN single point, 9 runs (12 atoms, spin-polarised, light settings): from 9 s to 16 s (both of those: 250 k-points) on 16 vCPUs (AMD EPYC), summing to 1.9 min.", "r²SCAN relaxation, 5 runs (spin-polarised): from 11 s (6 atoms, 294 k-points, 6 steps) to 26 s (12 atoms, 150 k-points, 6 steps) on 16 vCPUs (AMD EPYC), summing to 76 s.", "r²SCAN single point with band energies (6 atoms, 720 k-points, bands at 160 k-points, spin-polarised): 17 s on 16 vCPUs (AMD EPYC).", "r²SCAN single point with density of states (6 atoms, 144 k-points, 1,152-point k-mesh for the density of states, spin-polarised): 21 s on 4 vCPUs (AMD EPYC).", "r²SCAN+SOC single point with density of states (6 atoms, 144 k-points, 1,152-point k-mesh for the density of states): 20 s on 16 vCPUs (AMD EPYC).", "Together these used 85 vCPU-minutes."]}}